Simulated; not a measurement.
{"series": "Capture at the levels of Ca_Al–N_O in α-Al₂O₃", "what_changes": "the charge", "about": "These values are gathered from the members' own records, and the series may have further members that aren't given here. A pair of members is compared in the methods that have both. The methods disagree on it if two put it in opposite orders, each by more than any stated margin, and it's otherwise too close to tell if one is within that margin. Signs are counted likewise. A percentage is null where the mean size is within the margin. Agreement between methods doesn't show that they're right.", "quantities": [{"quantity": "the level above the valence band, in eV", "methods_and_checks": ["DFT, in supercells of 120 to 224 sites, with the screened hybrid HSE06, r²SCAN with 1/ε∞ of exact exchange (DD-r²SCAN), the middle-range hybrid HISS and plain r²SCAN. Each has its own band edges and its own curves, along the line between the two charges' minima. A small v is a vacancy. HSE06's levels passed their lab check, missing 55 measured ones, mostly in Si, Ge and GaN, by 0.13 eV on average (10% of the gap), while HISS's and r²SCAN's failed it. HSE06's differences within a host missed by 0.14 eV, nearly their own mean size, its only three in oxides were about 0.4 eV too shallow, and no gate oxide or silicon nitride was checked."], "members": [{"member": "(+3/+2)", "note": "+2 is never the stable charge. Its own record has further notes. In Ca_Al–N_O(+3), N has left its site. In Ca_Al–N_O(+2), N has left its site. Its +3 is a form that was reached from a neighbouring charge, 2.05 eV (25% of the gap) under the search's, and other members may have such a form uncounted. The search for starts, in HSE06 or r²SCAN, met a state well under its own lowest Ca_Al–N_O(+3), at this charge or another, in which the host had rearranged further or another defect had formed. That state wasn't taken as a start."}, {"member": "(+2/+1)", "note": "+2 is never the stable charge. +1 is never the stable charge. Its own record has further notes. In Ca_Al–N_O(+2), N has left its site. In Ca_Al–N_O(+1), N has left its site."}, {"member": "(+1/0)", "note": "+1 is never the stable charge. Its own record has further notes. In Ca_Al–N_O(+1), N has left its site.", "DD-r²SCAN": 2.54, "HISS": 2.05, "r²SCAN": 0.75}, {"member": "(-1/-2)", "note": "Its own record has further notes.", "HSE06": 4.14, "DD-r²SCAN": 5.36, "HISS": 4.86}]}, {"quantity": "the mean of the two charges' relaxation energies, in eV", "methods_and_checks": ["DFT, in supercells of 120 to 224 sites, with the screened hybrid HSE06, r²SCAN with 1/ε∞ of exact exchange (DD-r²SCAN), the middle-range hybrid HISS and plain r²SCAN. Each has its own band edges and its own curves, along the line between the two charges' minima. A small v is a vacancy. These missed their lab check: 20 in HSE06, mostly in GaN, were too large by 0.17 eV on average (53% of their mean), as an offset and not a factor, though changes within a host were good to 28%."], "members": [{"member": "(+3/+2)", "note": "+2 is never the stable charge. Its own record has further notes. In Ca_Al–N_O(+3), N has left its site. In Ca_Al–N_O(+2), N has left its site. Its +3 is a form that was reached from a neighbouring charge, 2.05 eV (25% of the gap) under the search's, and other members may have such a form uncounted. HSE06's and r²SCAN's rest on an extended curve."}, {"member": "(+2/+1)", "note": "+2 is never the stable charge. +1 is never the stable charge. Its own record has further notes. In Ca_Al–N_O(+2), N has left its site. In Ca_Al–N_O(+1), N has left its site."}, {"member": "(+1/0)", "note": "+1 is never the stable charge. Its own record has further notes. In Ca_Al–N_O(+1), N has left its site. r²SCAN's rests on an extended curve.", "HSE06": 2.01, "DD-r²SCAN": 2.22, "HISS": 2.21}, {"member": "(-1/-2)", "note": "Its own record has further notes.", "HSE06": 1.33, "DD-r²SCAN": 1.41, "HISS": 1.41, "r²SCAN": 1.28}]}, {"quantity": "the classical barrier to capturing an electron, in eV, where the level is in the gap and the curves give one under 2.5", "methods_and_checks": ["DFT, in supercells of 120 to 224 sites, with the screened hybrid HSE06, r²SCAN with 1/ε∞ of exact exchange (DD-r²SCAN), the middle-range hybrid HISS and plain r²SCAN. Each has its own band edges and its own curves, along the line between the two charges' minima. A small v is a vacancy. These missed their lab check: half of 16 in HSE06 were 0.12 to 2.3 eV where the measured activation energy is under 0.09, so a high one doesn't show that the real capture is slow."], "members": [{"member": "(+3/+2)", "note": "+2 is never the stable charge. Its own record has further notes. In Ca_Al–N_O(+3), N has left its site. In Ca_Al–N_O(+2), N has left its site. Its +3 is a form that was reached from a neighbouring charge, 2.05 eV (25% of the gap) under the search's, and other members may have such a form uncounted. HSE06's is over 2.5."}, {"member": "(+2/+1)", "note": "+2 is never the stable charge. +1 is never the stable charge. Its own record has further notes. In Ca_Al–N_O(+2), N has left its site. In Ca_Al–N_O(+1), N has left its site. HSE06's is not found, as the level stops moving. DD-r²SCAN's and HISS's rest on an extended curve. In HSE06 and r²SCAN the carrier moves to other atoms on the way to the conduction band, and the curves follow it."}, {"member": "(+1/0)", "note": "+1 is never the stable charge. Its own record has further notes. In Ca_Al–N_O(+1), N has left its site. HSE06's is over 2.5."}, {"member": "(-1/-2)", "note": "Its own record has further notes."}]}, {"quantity": "the classical barrier to capturing a hole, in eV, where the level is in the gap and the curves give one under 2.5", "methods_and_checks": ["DFT, in supercells of 120 to 224 sites, with the screened hybrid HSE06, r²SCAN with 1/ε∞ of exact exchange (DD-r²SCAN), the middle-range hybrid HISS and plain r²SCAN. Each has its own band edges and its own curves, along the line between the two charges' minima. A small v is a vacancy. These missed their lab check: half of 16 in HSE06 were 0.12 to 2.3 eV where the measured activation energy is under 0.09, so a high one doesn't show that the real capture is slow."], "members": [{"member": "(+3/+2)", "note": "+2 is never the stable charge. Its own record has further notes. In Ca_Al–N_O(+3), N has left its site. In Ca_Al–N_O(+2), N has left its site. Its +3 is a form that was reached from a neighbouring charge, 2.05 eV (25% of the gap) under the search's, and other members may have such a form uncounted. r²SCAN's rests on an extended curve.", "DD-r²SCAN": 0.0}, {"member": "(+2/+1)", "note": "+2 is never the stable charge. +1 is never the stable charge. Its own record has further notes. In Ca_Al–N_O(+2), N has left its site. In Ca_Al–N_O(+1), N has left its site.", "DD-r²SCAN": 0.0}, {"member": "(+1/0)", "note": "+1 is never the stable charge. Its own record has further notes. In Ca_Al–N_O(+1), N has left its site. DD-r²SCAN's, HISS's and r²SCAN's rest on an extended curve."}, {"member": "(-1/-2)", "note": "Its own record has further notes. HISS's rests on an extended curve."}]}]}